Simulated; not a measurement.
{"formula": "Mg2HfSnO6", "space_group": "R3", "property": "Raman spectrum", "method": {"name": "harmonic modes at Γ, from force constants, Born charges and Raman tensors by perturbation theory in r²SCAN, with Placzek's formula for a powder's areas at 532 nm and 300 K, off resonance", "program": "The DFT code, with our own scripts for the modes, their symmetries and their areas", "known_error": "In our tests on 40 insulators, half of 110 measured Raman lines were met within 1.4%, and nine in ten within 7%; the line of largest area was the one that is measured strongest in 8 of 10 crystals (whose spectra we took from memory), and no efficiency was set against a measured one."}, "notes": ["Strongest means of largest area. Widths aren't calculated, and a narrow line may stand taller.", "Only a few kinds of bond are examined in naming a mode's motion, so it may also stretch others.", "Stability away from Γ wasn't calculated.", "The values leave out spin–orbit coupling.", "The remaining notes are on the crystal's structure and ground state.", "The gap in r²SCAN is typically 20 to 30% too narrow, by our tests."], "caution": "Some of these results are doubtful; see the notes after them.", "values": {"lines_allowed_by_symmetry": 18, "strongest_line_cm-1": 453, "strongest_line_percent_of_area": 14, "strongest_line_efficiency_1e-9_per_cm_per_sr": 25, "total_efficiency_1e-9_per_cm_per_sr": 180, "lines": [{"frequency_cm-1": 175, "symmetry": "A", "area_percent_of_strongest": 25, "kinetic_energy_and_motion": "Hf 42%, Sn 30%, Mg 23%"}, {"frequency_cm-1": 192, "symmetry": "E", "area_percent_of_strongest": 28, "kinetic_energy_and_motion": "Hf 49%, Sn 34%"}, {"frequency_cm-1": 250, "symmetry": "A", "area_percent_of_strongest": 55, "kinetic_energy_and_motion": "O 48%, Sn 24%, Mg 20%"}, {"frequency_cm-1": 262, "symmetry": "E", "area_percent_of_strongest": 42, "kinetic_energy_and_motion": "O 75%, Mg 17%"}, {"frequency_cm-1": 295, "symmetry": "E", "area_percent_of_strongest": 13, "kinetic_energy_and_motion": "O 89%"}, {"frequency_cm-1": 298, "symmetry": "A", "area_percent_of_strongest": 18, "kinetic_energy_and_motion": "Mg 65%, O 32%"}, {"frequency_cm-1": 301, "symmetry": "E", "area_percent_of_strongest": 29, "kinetic_energy_and_motion": "Mg 47%, O 26%, Sn 22%"}, {"frequency_cm-1": 347, "symmetry": "A", "area_percent_of_strongest": 12, "kinetic_energy_and_motion": "Mg 66%, O 17%"}, {"frequency_cm-1": 368, "symmetry": "E", "area_percent_of_strongest": 27, "kinetic_energy_and_motion": "Mg 63%, O 31%"}, {"frequency_cm-1": 415, "symmetry": "A", "area_percent_of_strongest": 33, "kinetic_energy_and_motion": "O 87%"}, {"frequency_cm-1": 422, "symmetry": "E", "area_percent_of_strongest": 30, "kinetic_energy_and_motion": "O 57%, Mg 42%"}, {"frequency_cm-1": 453, "symmetry": "A", "area_percent_of_strongest": 100, "kinetic_energy_and_motion": "O 96%"}, {"frequency_cm-1": 465, "symmetry": "E", "area_percent_of_strongest": 82, "kinetic_energy_and_motion": "O 96%"}, {"frequency_cm-1": 518, "symmetry": "A", "area_percent_of_strongest": 18, "kinetic_energy_and_motion": "O 96%"}, {"frequency_cm-1": 551, "symmetry": "E", "area_percent_of_strongest": 74, "kinetic_energy_and_motion": "O 97%; stretches Hf–O and Sn–O"}, {"frequency_cm-1": 565, "symmetry": "A", "area_percent_of_strongest": 52, "kinetic_energy_and_motion": "O 97%; stretches Sn–O and Hf–O"}, {"frequency_cm-1": 620, "symmetry": "E", "area_percent_of_strongest": 22, "kinetic_energy_and_motion": "O 98%; stretches Sn–O and Hf–O"}, {"frequency_cm-1": 735, "symmetry": "A", "area_percent_of_strongest": 78, "kinetic_energy_and_motion": "O 100%; stretches Hf–O and Sn–O"}], "optical_modes_by_where_symmetry_allows_them": {"Raman and infrared": "9A + 9E"}, "mean_electronic_permittivity": 3.75}, "structure": {"cell": {"a": 5.249, "c": 14.147}, "sites": [["Mg", "3a", 0, 0, 0], ["Mg", "3a", 0, 0, 0.4973], ["Hf", "3a", 0, 0, 0.2094], ["Sn", "3a", 0, 0, 0.707], ["O", "9b", 0.0354, 0.6727, 0.2735], ["O", "9b", 0.0352, 0.3607, 0.7728]], "relaxed_in": "r²SCAN", "starting_structure": "a calculated one from the Alexandria database"}, "ground_state": {"method": "r²SCAN", "program": "dft", "energy_above_hull_meV_per_atom": 26, "magnetic_order": "none"}, "notes_on_the_results": {"notes": ["The line at 465 cm⁻¹ is 82% as strong as the strongest, so a small error could make them change places.", "In the vibration at 453 cm⁻¹, with the largest move of an atom taken as 0.1 Å, the first-order changes of length include +0.03 Å for Hf–O (2.03 to 2.16 Å long), +0.02 to +0.04 Å for Sn–O (2.03 to 2.12 Å long, and changing most at 2.03) and −0.11 to +0.07 Å for Mg–O (2.04 to 2.21 Å long, and changing most at 2.04).", "For the three strongest lines, the sites with at least 15% of the kinetic energy are: O2 (52%) and O1 (44%) in the A line at 453 cm⁻¹; O1 (52%) and O2 (44%) in the E line at 465 cm⁻¹; O1 (55%) and O2 (45%) in the A line at 735 cm⁻¹. An element's sites are numbered in the structure's order.", "Polar modes are given at their transverse frequencies, with only the Raman area that is scattered within about 15 cm⁻¹ of those. Their longitudinal and oblique waves scatter at other frequencies, up to 741 cm⁻¹, and are left out of the lines, the total and the shares."]}, "run_times": {"this_property": ["r²SCAN DFPT Γ-point phonons, permittivity and Born charges with their ground state (10 atoms, 98 k-points, further k-points of its own for the field's response): 18 s on 16 vCPUs (Intel Xeon).", "r²SCAN DFPT Raman tensors and χ⁽²⁾ with their ground state (10 atoms, 3×3×3 k-mesh, 4×4×4 k-mesh for the density and further k-points of its own for the field's response): 34 s on 16 vCPUs (AMD EPYC).", "Together these used 14 vCPU-minutes."]}}